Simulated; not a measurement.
{"material": "amorphous SiO₂/largely crystalline HfO₂ with an oxide layer of 50% Ag and 50% V", "family": "dipole layers between amorphous silica and largely crystalline hafnia", "design": {"dopant": "Ag", "codopant": "V", "share": 50}, "added_cations_1e14_per_cm2": {"Ag": 3.63, "V": 3.63}, "method": "Learned potentials made this structure. NEP89 quenched the two films, and PET-MAD relaxed them, and then, with every mass set to 25 u, melted the middle of the stack at 5000 K, held it at 3200 K for 4.5 ps, cooled it to 1400 K in 9 ps and then to 100 K, and relaxed it. r²SCAN at 500 eV (PAW, Γ point, dipole correction) then relaxed it for up to 12 steps, towards 0.12 eV/Å. Atoms tagged 0 stayed where the potentials put them, and those tagged 2 moved as one body. The undoped stacks' and crystalline oxides' values were calculated beforehand in the DFT code, with the same PAW files. A threshold shift is the vacuum step of a blank, which is the same stack with a layer of HfO₂, less this stack's.", "check_against_measurements": "This method missed its check: for six elements, differences between mean shifts were 0.32 V off, where 0.25 was allowed and predicting no change gives 0.44. That supports a large change's direction, and not its size. The other quantities are unchecked. No measured shift was compared for Ag. No measured shift was compared for V.", "limits": "There is no silicon channel, gate metal or fixed charge, and the layer was put at the interface by hand. The potentials have no explicit long-range electrostatics. PET-MAD's energies favour large dipoles more than r²SCAN's do, so it probably exaggerates differences between layers. The slab's free faces can set its gap. The melt's height is fixed by an assumed volume for each oxide, which the added thickness mostly repeats.", "note": "This is one small glass. Its step scatters from glass to glass by 0.6 to 1.2 V, depending on the layer, so only the mean of many is a prediction. A state's shares are as the DFT code divides it among the atoms, and another division would give other shares.", "zero_of_the_shifts": "The blank only adds HfO₂ to HfO₂, which should shift nothing, yet its vacuum step lies 0.26 ± 0.05 V from that of the stack with no layer, for an unknown cause. So the zero of these shifts is unsure by about that much, and those from the blank were mostly more negative than the measured ones.", "threshold_shift_of_all_cells_V": {"mean": -0.588, "standard_error": 0.077, "cells": 123, "mean_from_the_stack_with_no_layer": -0.32}, "r2SCAN": {"vacuum_step_hafnia_less_silica_eV": -0.656, "slab_gap_eV": 1.943, "highest_filled_state_shares": {"Si": 0.0, "O": 0.4, "Hf": 0.02, "Ag": 0.56, "V": 0.03}, "lowest_empty_state_shares": {"Si": 0.0, "O": 0.24, "Hf": 0.05, "Ag": 0.01, "V": 0.7}, "threshold_shift_V": -1.123, "largest_force_left_eV_per_angstrom": 0.117, "dopants": {"Ag": {"effective_coordination_number": 3.97, "oxygen_bond_angstrom": 2.354, "share_of_its_oxygens_on_Si": 0.36, "share_of_its_oxygens_on_Hf": 0.43}, "V": {"effective_coordination_number": 3.93, "oxygen_bond_angstrom": 1.723, "share_of_its_oxygens_on_Si": 0.12, "share_of_its_oxygens_on_Hf": 0.71}}, "Si_O_Si_bridges": 47, "oxygens_on_one_Si": 3, "O_O_bonds": 0}, "structure_from_the_learned_potentials": {"cell_angstrom": [10.5, 10.5, 29.0], "elements": "Si O O Si O O O O O O O O O O Si O O O O Si O Si O Si O O O Si O O Si O Si Si O O O O O Si O O Si Si Si Si Si O O O O O O Si Si O O O Si Si Si Si O O O O O O Si Si O O O O O Hf O O Hf Hf O O O Hf Hf O Hf O Hf O O Hf O O O O O O O O O O Hf Hf O Hf O Hf Hf Hf O O Hf O O O O O O O O Hf O O O O O O Hf O O Hf O Hf Hf O Hf O Hf Hf Hf O O O O Ag Ag O O O O V V V O Ag O O V O O O Ag O", "tags": "01100000110010110111111101010010011001101110101111100110110000110000011012222112121222122211122222122121112111112111221112112121122211112221212211111111111111111111", "positions_angstrom": [[5.218, 5.362, 7.827], [1.183, 6.072, 11.496], [7.978, 3.91, 8.98], [4.324, 3.213, 5.938], [1.137, 1.319, 5.754], [6.629, 0.207, 5.956], [0.399, 10.289, 7.908], [4.559, 6.758, 7.268], [2.358, 4.477, 9.715], [2.795, 1.058, 12.506], [2.836, 3.386, 5.296], [2.194, 7.564, 6.484], [0.803, 8.028, 9.729], [7.838, 1.337, 8.073], [1.486, 3.205, 9.171], [9.537, 5.937, 9.926], [4.456, 1.588, 6.067], [9.168, 9.434, 9.681], [6.132, 6.882, 11.52], [10.044, 0.795, 13.441], [5.359, 5.478, 9.406], [4.492, 9.74, 9.25], [3.774, 0.294, 10.245], [6.127, 2.667, 11.113], [0.028, 6.51, 5.335], [9.67, 10.412, 12.149], [10.154, 7.907, 7.489], [0.068, 6.945, 10.709], [5.563, 3.87, 5.062], [4.366, 4.037, 7.36], [1.767, 2.178, 11.931], [4.326, 9.26, 6.115], [7.028, 4.199, 5.764], [9.363, 4.709, 8.878], [9.62, 7.809, 11.695], [3.38, 8.829, 8.48], [7.637, 2.713, 5.972], [5.468, 8.797, 10.106], [5.23, 1.71, 12.02], [1.472, 2.885, 6.032], [3.809, 5.714, 11.541], [7.401, 9.326, 11.616], [5.973, 8.566, 11.723], [0.607, 7.782, 6.166], [2.389, 5.022, 11.249], [0.201, 0.11, 6.286], [8.95, 9.256, 11.3], [6.047, 4.234, 11.627], [0.411, 2.054, 12.805], [3.406, 5.988, 16.163], [4.74, 9.605, 12.348], [1.792, 2.91, 7.624], [9.182, 0.542, 5.975], [5.335, 5.601, 10.996], [7.425, 2.407, 9.21], [9.522, 5.233, 7.385], [5.803, 2.598, 9.495], [1.656, 2.049, 10.312], [10.381, 8.952, 8.721], [7.81, 1.194, 6.472], [5.103, 0.162, 6.508], [3.623, 8.076, 7.054], [10.431, 3.58, 9.275], [7.681, 2.133, 10.845], [5.194, 0.178, 8.116], [0.514, 9.245, 5.451], [6.644, 5.122, 7.059], [0.252, 3.848, 5.559], [9.777, 5.136, 5.798], [4.15, 0.501, 11.795], [2.24, 3.728, 12.247], [8.309, 4.967, 5.076], [6.253, 8.206, 13.496], [5.418, 8.423, 22.114], [5.419, 5.704, 21.929], [1.921, 6.958, 23.511], [1.92, 5.704, 21.929], [0.421, 8.248, 16.473], [8.954, 5.949, 19.814], [5.416, 1.703, 23.502], [7.106, 9.688, 20.269], [3.666, 0.41, 23.867], [6.833, 1.637, 19.563], [7.167, 9.54, 22.399], [0.168, 4.295, 22.417], [1.915, 3.178, 22.12], [5.338, 5.848, 19.772], [7.164, 2.85, 23.937], [8.914, 1.703, 23.505], [8.917, 3.181, 22.124], [0.254, 4.594, 20.138], [1.544, 9.89, 15.978], [8.975, 4.59, 18.252], [7.167, 8.104, 23.933], [1.911, 0.454, 21.916], [8.922, 5.709, 21.935], [8.914, 0.456, 21.916], [1.92, 8.425, 22.113], [2.66, 8.358, 15.501], [0.165, 2.849, 23.938], [5.416, 0.452, 21.915], [3.587, 4.616, 20.28], [3.667, 4.293, 22.409], [0.21, 3.351, 18.478], [9.155, 2.094, 18.809], [7.381, 3.298, 18.598], [3.669, 8.106, 23.932], [2.123, 6.03, 19.904], [7.065, 8.27, 18.261], [10.478, 8.445, 18.482], [7.27, 8.244, 16.171], [3.64, 9.89, 20.326], [5.418, 6.956, 23.512], [5.685, 6.729, 17.818], [7.106, 7.0, 19.924], [10.227, 2.809, 16.381], [7.164, 0.408, 23.872], [3.671, 5.661, 23.884], [3.772, 1.446, 18.647], [1.152, 2.089, 19.622], [8.82, 9.662, 18.286], [3.668, 9.541, 22.395], [7.315, 4.474, 20.29], [0.461, 10.483, 14.468], [7.168, 5.661, 23.889], [2.606, 1.183, 16.141], [8.918, 8.427, 22.121], [7.439, 2.945, 16.516], [8.695, 0.437, 19.807], [5.418, 3.177, 22.118], [0.176, 5.662, 23.892], [1.914, 1.703, 23.504], [1.484, 9.932, 18.032], [5.332, 0.26, 19.631], [5.159, 5.221, 16.573], [8.927, 7.16, 18.147], [0.169, 9.543, 22.397], [0.163, 0.408, 23.872], [8.92, 6.96, 23.518], [1.959, 0.378, 19.76], [7.167, 4.295, 22.414], [8.868, 4.16, 14.497], [3.665, 2.85, 23.933], [0.172, 8.106, 23.931], [1.477, 6.452, 17.943], [8.049, 5.296, 12.696], [4.365, 8.198, 14.404], [6.352, 5.795, 15.109], [8.642, 6.999, 14.17], [5.669, 9.673, 18.095], [4.43, 3.223, 16.283], [1.844, 6.812, 16.249], [3.289, 2.356, 17.178], [8.783, 2.81, 15.442], [0.105, 9.926, 20.207], [1.185, 3.706, 14.667], [3.744, 7.087, 19.775], [0.973, 5.874, 15.227], [7.143, 7.352, 14.748], [0.213, 7.179, 20.054], [8.8, 1.434, 14.273], [2.09, 3.514, 17.547], [9.276, 5.926, 16.184], [5.608, 4.293, 18.345]]}, "structure_after_r2SCAN": {"cell_angstrom": [10.5, 10.5, 29.0], "elements": "Si O O Si O O O O O O O O O O Si O O O O Si O Si O Si O O O Si O O Si O Si Si O O O O O Si O O Si Si Si Si Si O O O O O O Si Si O O O Si Si Si Si O O O O O O Si Si O O O O O Hf O O Hf Hf O O O Hf Hf O Hf O Hf O O Hf O O O O O O O O O O Hf Hf O Hf O Hf Hf Hf O O Hf O O O O O O O O Hf O O O O O O Hf O O Hf O Hf Hf O Hf O Hf Hf Hf O O O O Ag Ag O O O O V V V O Ag O O V O O O Ag O", "tags": "01100000110010110111111101010010011001101110101111100110110000110000011012222112121222122211122222122121112111112111221112112121122211112221212211111111111111111111", "positions_angstrom": [[5.218, 5.362, 7.827], [1.175, 6.088, 11.505], [7.952, 3.917, 8.976], [4.324, 3.213, 5.938], [1.137, 1.319, 5.754], [6.629, 0.207, 5.956], [0.399, 10.289, 7.908], [4.559, 6.758, 7.268], [2.294, 4.467, 9.718], [2.745, 1.064, 12.497], [2.836, 3.386, 5.296], [2.194, 7.564, 6.484], [0.802, 8.046, 9.737], [7.838, 1.337, 8.073], [1.448, 3.183, 9.17], [9.562, 5.916, 9.918], [4.456, 1.588, 6.067], [9.103, 9.366, 9.623], [6.077, 6.892, 11.538], [9.937, 0.733, 13.352], [5.352, 5.49, 9.404], [4.476, 9.754, 9.253], [3.745, 0.319, 10.226], [6.1, 2.673, 11.092], [0.028, 6.51, 5.335], [9.648, 10.431, 11.986], [10.154, 7.907, 7.489], [0.065, 6.948, 10.704], [5.563, 3.87, 5.062], [4.366, 4.037, 7.36], [1.699, 2.168, 11.938], [4.326, 9.26, 6.115], [7.028, 4.199, 5.764], [9.35, 4.696, 8.872], [9.592, 7.797, 11.673], [3.38, 8.829, 8.48], [7.637, 2.713, 5.972], [5.433, 8.82, 10.132], [5.178, 1.741, 11.996], [1.472, 2.885, 6.032], [3.781, 5.668, 11.53], [7.366, 9.291, 11.64], [5.91, 8.576, 11.761], [0.607, 7.782, 6.166], [2.349, 5.004, 11.256], [0.201, 0.11, 6.286], [8.894, 9.223, 11.248], [6.035, 4.236, 11.602], [0.355, 2.014, 12.829], [3.223, 5.778, 16.049], [4.682, 9.641, 12.35], [1.792, 2.91, 7.624], [9.182, 0.542, 5.975], [5.311, 5.604, 11.001], [7.415, 2.408, 9.209], [9.522, 5.233, 7.385], [5.789, 2.599, 9.471], [1.592, 2.03, 10.316], [10.381, 8.952, 8.721], [7.81, 1.194, 6.472], [5.103, 0.162, 6.508], [3.623, 8.076, 7.054], [10.385, 3.53, 9.231], [7.652, 2.13, 10.842], [5.194, 0.178, 8.116], [0.514, 9.245, 5.451], [6.644, 5.122, 7.059], [0.252, 3.848, 5.559], [9.777, 5.136, 5.798], [4.101, 0.528, 11.782], [2.168, 3.713, 12.242], [8.309, 4.967, 5.076], [6.132, 8.235, 13.515], [5.132, 8.204, 22.011], [5.133, 5.485, 21.826], [1.635, 6.739, 23.408], [1.634, 5.486, 21.826], [0.205, 8.027, 16.392], [8.685, 5.737, 19.718], [5.13, 1.484, 23.4], [6.82, 9.465, 20.156], [3.38, 0.191, 23.764], [6.566, 1.409, 19.409], [6.881, 9.322, 22.296], [-0.118, 4.077, 22.314], [1.629, 2.959, 22.018], [5.063, 5.617, 19.66], [6.878, 2.631, 23.834], [8.629, 1.484, 23.402], [8.631, 2.962, 22.021], [-0.039, 4.378, 20.051], [1.306, 9.673, 15.9], [8.71, 4.398, 18.141], [6.881, 7.886, 23.83], [1.625, 0.235, 21.813], [8.636, 5.49, 21.832], [8.628, 0.237, 21.813], [1.634, 8.206, 22.01], [2.503, 8.198, 15.486], [-0.121, 2.63, 23.835], [5.13, 0.233, 21.812], [3.312, 4.397, 20.167], [3.381, 4.074, 22.306], [-0.056, 3.148, 18.391], [8.899, 1.907, 18.749], [7.118, 3.09, 18.481], [3.383, 7.887, 23.829], [1.863, 5.823, 19.805], [6.788, 8.071, 18.21], [10.187, 8.266, 18.383], [7.075, 8.107, 16.126], [3.354, 9.685, 20.216], [5.132, 6.738, 23.409], [5.451, 6.514, 17.71], [6.827, 6.774, 19.849], [9.958, 2.613, 16.297], [6.878, 0.189, 23.769], [3.385, 5.442, 23.781], [3.537, 1.27, 18.539], [0.928, 1.906, 19.511], [8.542, 9.476, 18.189], [3.382, 9.322, 22.292], [7.047, 4.237, 20.18], [0.279, 10.332, 14.368], [6.883, 5.443, 23.786], [2.392, 0.966, 16.035], [8.633, 8.208, 22.018], [7.181, 2.791, 16.375], [8.399, 0.237, 19.706], [5.132, 2.958, 22.015], [-0.11, 5.443, 23.79], [1.628, 1.484, 23.401], [1.188, 9.763, 17.934], [5.042, 0.052, 19.516], [4.971, 5.032, 16.432], [8.652, 6.969, 18.071], [-0.117, 9.324, 22.294], [-0.123, 0.189, 23.77], [8.635, 6.741, 23.415], [1.672, 0.176, 19.67], [6.881, 4.076, 22.312], [8.667, 4.042, 14.416], [3.379, 2.632, 23.83], [-0.114, 7.887, 23.828], [1.266, 6.157, 17.819], [8.135, 5.296, 12.576], [4.339, 8.508, 14.619], [6.147, 5.703, 14.976], [8.503, 6.926, 14.129], [5.365, 9.448, 17.992], [4.18, 3.038, 16.155], [1.66, 6.607, 16.161], [3.057, 2.156, 17.064], [8.548, 2.67, 15.32], [-0.176, 9.723, 20.106], [1.175, 3.45, 14.864], [3.482, 6.87, 19.659], [0.799, 5.698, 15.107], [6.985, 7.246, 14.69], [-0.039, 6.974, 19.928], [8.632, 1.323, 14.125], [1.815, 3.283, 17.41], [9.086, 5.738, 16.081], [5.349, 4.084, 18.225]]}, "run_times": ["melt and quench of 2 cells with the learned potential PET-MAD, 64 runs (164 atoms): 2,254 to 5,257 s each on 4 vCPUs (AMD EPYC, Intel Xeon).", "r²SCAN relaxation, 126 runs (164 atoms): 85 to 1,202 s each on 16 vCPUs (AMD EPYC, Intel Xeon).", "HSE06 single point, 4 runs (164 atoms): 884 to 1,703 s each on 16 vCPUs (Intel Xeon)."]}